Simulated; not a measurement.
{"formula": "NiAl2O4", "space_group": "P4_122", "property": "lattice thermal conductivity", "of": {"temperature_K": 600}, "method": {"name": "the phonons' Boltzmann equation with three-phonon, four-phonon and isotope scattering but none by spins, and wave-like tunnelling between branches, on forces from r²SCAN+U", "program": "The DFT code, phono3py 4.13 and FourPhonon 1.3, with our own scripts for the force constants", "known_error": "In our test of r²SCAN near 300 K on 44 crystals that are bonded in three dimensions, it lay typically 13% above single crystals' measured values and 50% above polycrystals', and one in ten was off by a factor of 2. None of those was a metal or a magnet, or held hydrogen."}, "notes": ["The crystal is taken as perfectly ordered, and any mixing of its elements on one kind of site, as in a solid solution, would usually lower the conductivity, and greatly if their masses differ widely.", "The conductivity is a mean over directions, for the perfect lattice as it is at 0 K, whether or not that survives to this temperature.", "The force constants were fitted to the forces in 26 randomly displaced supercells, with Born charges found by perturbation theory with PBEsol+U, on the crystal as relaxed in that, with a U of 6.2 eV on Ni.", "The forces are those of the antiferromagnetic state that was calculated, at 0 K. Heat that the spins carry is left out, and so is their scattering of phonons. That scattering would lower the lattice's part, above all where the spins are disordered. In our test at 300 K, MnF₂, MnO and MnTe, and NiO and Fe₂O₃ with a U, came out at 0.7 to 1.4 times their measured conductivities, but Cr₂O₃ at 3.4 times.", "The strongest bonds set the cubic forces' share, which says little of a loosely held atom.", "The carriers' medians are weighted by the heat that each mode carries, and that of the free path needn't be the product of the other two. These medians follow whichever modes still carry the heat, so more scattering can raise them.", "Branches are counted from the lowest at each wavevector.", "The phonons' mesh has 245 wavevectors, and a listed mode's share of the heat is that of all its equivalent wavevectors together. The modes nearest Γ also stand for the longer waves that the mesh misses, so their shares, and those of the lowest frequencies, depend on the mesh.", "Tunnelling between branches is in the conductivity, and is left out of the shares of the heat and of the medians.", "The grains' walls are taken to scatter every phonon. The values by axis within one grain have the bulk crystal's tunnelling.", "An element's sites are numbered in the order in which the structure lists them.", "The heat capacity and the diffusivity too are the vibrations' alone.", "Wavevectors q are in the reciprocal axes of the conventional cell.", "The remaining notes are on the crystal's structure and ground state.", "In our tests on oxides of divalent Mn or Ni, the gap in r²SCAN with a U was mostly too narrow, by up to 1.8 eV.", "r²SCAN+U can choose the wrong magnetic order, or give one to a crystal that really has none."], "structure": {"cell": {"a": 5.699, "c": 7.998}, "sites": [["Ni", "4a", 0, 0.247, 0], ["Al", "4b", 0.5, 0.2457, 0], ["Al", "4c", 0.2551, 0.2551, 0.375], ["O", "8d", 0.0103, 0.2671, 0.7428], ["O", "8d", 0.2662, 0.4915, 0.9883]], "relaxed_in": "r²SCAN+U (U = 2.4 eV on Ni)", "starting_structure": "a calculated one from the Open Quantum Materials Database"}, "values": {"conductivity_W_per_m_K": 15, "conductivity_by_axis_W_per_m_K": {"a": 14, "b": 14, "c": 16}, "isotopically_pure_conductivity_W_per_m_K": 15, "conductivity_in_100_nm_grains_W_per_m_K": 8.2, "conductivity_by_axis_within_one_100_nm_grain_W_per_m_K": {"a": 8.0, "b": 8.0, "c": 8.6}, "frequency_below_which_heat_is_carried_in_100_nm_grains_cm-1": {"50%": 125, "90%": 302}, "percent_of_heat_by_the_lowest_three_branches_in_100_nm_grains": 72, "lattice_thermal_diffusivity_mm2_per_s": 3.7, "isochoric_heat_capacity_MJ_per_m3_K": 4.0, "heat_carriers": {"median_free_path_nm": 82, "median_speed_km_per_s": 5.1, "median_lifetime_ps": 12, "percent_of_heat_capacity_that_carries_half_the_heat": 0.36}, "frequency_below_which_heat_is_carried_cm-1": {"50%": 93, "90%": 173}, "percent_of_heat_by_frequency_cm-1": {"0 to 50": 19, "50 to 100": 34, "100 to 150": 29, "150 to 200": 9, "200 to 250": 2, "250 to 300": 1, "300 to 350": 1, "over 350": 4}, "percent_of_heat_by_branch": {"1": 23, "2": 39, "3": 22, "4": 5, "5": 2, "6": 0, "7 to 84": 9}, "modes_that_carry_the_most_heat": [{"branch": 2, "at": "q = (1/7, 0, 0)", "equivalent_wavevectors": 4, "frequency_cm-1": 47, "speed_km_per_s": 5.6, "lifetime_ps": 79, "percent_of_heat": 8.5}, {"branch": 3, "at": "q = (1/7, 0, 0)", "equivalent_wavevectors": 4, "frequency_cm-1": 79, "speed_km_per_s": 9.2, "lifetime_ps": 22, "percent_of_heat": 6.2}, {"branch": 3, "at": "q = (1/7, 0, 1/5)", "equivalent_wavevectors": 8, "frequency_cm-1": 110, "speed_km_per_s": 8.9, "lifetime_ps": 12, "percent_of_heat": 5.7}, {"branch": 2, "at": "q = (0, 0, 1/5)", "equivalent_wavevectors": 2, "frequency_cm-1": 47, "speed_km_per_s": 5.5, "lifetime_ps": 85, "percent_of_heat": 4.5}, {"branch": 1, "at": "q = (0, 0, 1/5)", "equivalent_wavevectors": 2, "frequency_cm-1": 46, "speed_km_per_s": 5.5, "lifetime_ps": 78, "percent_of_heat": 4.1}, {"branch": 2, "at": "q = (1/7, 1/7, 1/5)", "equivalent_wavevectors": 8, "frequency_cm-1": 81, "speed_km_per_s": 5.4, "lifetime_ps": 24, "percent_of_heat": 3.7}, {"branch": 1, "at": "q = (1/7, 1/7, 0)", "equivalent_wavevectors": 4, "frequency_cm-1": 66, "speed_km_per_s": 5.4, "lifetime_ps": 39, "percent_of_heat": 3.4}, {"branch": 2, "at": "q = (1/7, 1/7, 0)", "equivalent_wavevectors": 4, "frequency_cm-1": 67, "speed_km_per_s": 5.4, "lifetime_ps": 36, "percent_of_heat": 3.1}], "heat_capacity_weighted_anharmonic_linewidth_percent_of_frequency": 1.4, "cubic_forces_at_classical_thermal_displacements_percent_of_harmonic": 19, "four_phonon_percent_of_heat_carrying_phonons_scattering": 4, "tunnelling_percent_of_conductivity": 7}, "ground_state": {"method": "r²SCAN+U", "program": "dft", "energy_above_hull_meV_per_atom": 0, "magnetic_order": "antiferromagnetic"}, "notes_on_the_results": {"notes": ["The conductivity would be 4% higher without four-phonon scattering, and unchanged in the relaxation-time approximation.", "Our own correction for the longest sound waves, which phono3py's mesh samples poorly, gives 19% of the conductivity.", "Tunnelling isn't calculated again for the mean values without four-phonon scattering, with one isotope of each element and in grains, but is held at 0.99 W/(m K).", "By the fitted force constants, the lowest optical mode at Γ is 172 cm⁻¹, moving the atoms mostly perpendicular to c, with 79% of its kinetic energy on Ni and 14% on O; and the lowest mode of the waves that double the cell, at Z, is 112 cm⁻¹, moving the atoms mostly perpendicular to c, with 40% of its kinetic energy on Ni, 33% on O (17% on O1 and 15% on O2) and 28% on Al (14% on Al1 and 14% on Al2).", "A separate calculation of its harmonic spectrum, by frozen waves, found no imaginary mode at its own wavevectors."]}, "run_times": {"this_property": ["Drawing of randomly displaced supercells: 6 s on 4 vCPUs (AMD EPYC).", "r²SCAN+U single point, 30 runs (spin-polarised): from 45 s (168 atoms, 4 k-points) to 2.8 min (280 atoms, 4 k-points) on 16 vCPUs (AMD EPYC), summing to 45 min.", "PBEsol+U single point (56 atoms, 3×3×3 k-mesh, spin-polarised): 63 s on 4 vCPUs (AMD EPYC).", "PBEsol+U single point (56 atoms, 5×5×5 k-mesh, spin-polarised): 33 s on 16 vCPUs (AMD EPYC).", "PBEsol+U relaxation (56 atoms, 3×3×3 k-mesh, spin-polarised, 5 steps): 24 s on 16 vCPUs (AMD EPYC).", "PBEsol+U single point with band energies, 3 runs (56 atoms, 5×5×5 k-mesh, spin-polarised): from 43 s (bands at 9 k-points) to 1.7 min (bands at 52 k-points) on 16 vCPUs (AMD EPYC), summing to 3.8 min.", "PBEsol+U DFPT permittivity and Born charges with their ground state (56 atoms, 3×3×3 k-mesh, 4×4×4 k-mesh for the field's response in a reduced basis, spin-polarised): 8.1 min on 16 vCPUs (AMD EPYC).", "phono3py and FourPhonon, phonon Boltzmann transport with three-phonon scattering and randomly sampled four-phonon processes, after a fit of force constants to given forces (28 atoms, 245 three-phonon q-points): 4.0 min on 16 vCPUs (Intel Xeon).", "Together these used 16 vCPU-hours."]}}